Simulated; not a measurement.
{"formula": "Sb4Te3Se3", "space_group": "Cm", "property": "surface energy and band edges", "of": {"face": "(1 0 0)", "terminations": ["2 Te, with 2 Sb at 1.75 Å beneath it as cut", "Te, with Se at 0.25 Å beneath it as cut"]}, "method": {"name": "r²SCAN+rVV10 on a slab", "program": "dft"}, "notes": ["The cut breaks no bond between nearest neighbours.", "The slab's two sides differ, so its energy and stress are their means, and any pair of numbers is in the order of the terminations.", "The slab is bare and stoichiometric. A learned potential (PET-OMat) chose its cut.", "The values leave out spin–orbit coupling.", "The remaining notes are on the crystal's structure and ground state.", "Without spin–orbit coupling, a narrow gap in r²SCAN+rVV10 of a compound of Sb, Te, Hg or Tl can be too wide as well as too narrow.", "With spin–orbit coupling a gap in r²SCAN+rVV10 is usually too narrow, so it needn't be nearer the real one than the gap without."], "caution": "Some of these results are doubtful; see the notes after them.", "values": {"mean_surface_energy_J_per_m2": null, "ionisation_energy_eV": null, "electron_affinity_eV": null}, "structure": {"cell": {"a": 20.249, "b": 4.159, "c": 7.199, "beta": 96.97}, "sites": [["Sb", "2a", 0, 0, 0], ["Sb", "2a", 0.18, 0, 0.3885], ["Sb", "2a", 0.4971, 0, 0.4998], ["Sb", "2a", 0.6774, 0, 0.8991], ["Te", "2a", 0.4119, 0, 0.807], ["Te", "2a", 0.7654, 0, 0.5897], ["Te", "2a", 0.9111, 0, 0.3008], ["Se", "2a", 0.0897, 0, 0.6987], ["Se", "2a", 0.253, 0, 0.088], ["Se", "2a", 0.5885, 0, 0.1969]], "relaxed_in": "r²SCAN+rVV10", "starting_structure": "a calculated one from the Materials Project", "slab": {"atoms": 30, "thickness_A": 30.1, "surface_cell": {"a": 4.16, "b": 7.2, "gamma": 90.0}}}, "ground_state": {"method": "r²SCAN+rVV10", "program": "dft", "energy_above_hull_meV_per_atom": 3, "magnetic_order": "none"}, "notes_on_the_results": {"notes": ["As cut, the slab seems to have an electric field inside, from a polar cut or from charge that passes between its sides, and it wasn't relaxed. Another termination of this face needn't have one. Such a field tilts a slab's levels, and makes its energy depend on its thickness. So its figures are unreliable, and none is given as a value."], "on_the_method": {"known_error": "None applies, since it gives no value."}}, "run_times": {"this_property": ["The learned potential PET-OMat, first guess at the structure, which DFT may not use (10 atoms): 9 s on 4 vCPUs (Intel Xeon).", "The learned potential PET-OMat, screening and relaxations of candidate slabs (at most 128 atoms, 16 faces): 2.5 min on 16 vCPUs (Intel Xeon).", "r²SCAN+rVV10 single point (30 atoms, 28 k-points, cell with vacuum): 31 s on 16 vCPUs (AMD EPYC).", "r²SCAN+rVV10 single point (10 atoms, 112 k-points): 66 s on 4 vCPUs (Intel Xeon Platinum 8259CL).", "r²SCAN+rVV10 single point with band energies, 2 runs (10 atoms, bands at 1 k-point): 25 s (80 k-points) and 27 s (64 k-points) on 4 vCPUs (AMD EPYC).", "HSE06 single point with band energies, 3 runs (10 atoms, 64 k-points): from 55 s (bands at 6 k-points) to 76 s (bands at 5 k-points) on 16 vCPUs, summing to 3.3 min.", "Together these used 1.8 vCPU-hours."]}}